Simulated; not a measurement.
{"formula": "Sc2Co2Si", "space_group": "C2/c", "property": "orbital make-up of the electronic states", "method": {"name": "r²SCAN, with Löwdin's projections of the states", "program": "our DFT code", "known_error": "In our tests on 61 crystals, our DFT code and VASP agreed within 0.05 eV on a centre and 1 point on a share nine times in ten, but another choice of orbitals often changes a share by 10 to 60% of itself, and typically moves a centre by 0.1 eV, or by 0.3 for an early metal's d and 0.7 for a metal's p."}, "notes": ["Our DFT code projects the states on free atoms' orbitals, made orthogonal by Löwdin's method, and our own script averages over energy, so counts and shares are approximate.", "A shell's centre is the mean energy of the middle 80% of its filled states, over all its element's atoms, and its marks are the means around their 10% and 90% points. Its count includes its share of the bonds, so a formally empty shell has one too.", "Energies are from the Fermi level, and states are counted down to −12 eV, or −17 for Sc 3d and Si 3p. A shell may have gaps between its marks, so its centre is a mean and needn't be a level. Weight in a distant band can pull a mark far out, and the centre too.", "Densities of states are of both spins, and are converged to about 5%, except beside narrow peaks and in dips. Those at the Fermi level are averaged over about 0.1 eV, so beside a steep edge they take in its tail.", "The rest of the states lies in shells that aren't named, such as most elements' outer s, or in no orbital, as between the atoms. Most metals' empty p shells aren't projected on, so their neighbours' counts and shares take in part of that weight.", "The d shell of Sc is wide enough to take in part of the neighbours' states, so its weight in the filled states and at the Fermi level can be too high.", "The remaining notes are on the crystal's structure and ground state.", "r²SCAN puts the magnetic metals Cr, Fe and Co too low in energy beside many of their compounds, so one that has been made can seem unstable, most of all where that element is among its competing phases.", "r²SCAN can give a metal moments that are too large, or that the real one lacks, and can choose the wrong order."], "structure": {"cell": {"a": 8.654, "b": 5.052, "c": 7.147, "beta": 103.69}, "sites": [["Sc", "8f", 0.148, 0.1468, 0.1471], ["Co", "8f", 0.1365, 0.3585, 0.5029], ["Si", "4e", 0, 0.6315, 0.25]], "relaxed_in": "r²SCAN", "starting_structure": "a calculated one from the Alexandria database"}, "values": {"filled_shells": {"Sc 3d": {"electrons_per_atom": 1.9, "centre_eV": -2.05, "lower_mark_eV": -4.9, "upper_mark_eV": -0.3}, "Co 3d": {"electrons_per_atom": 8.0, "centre_eV": -1.94, "lower_mark_eV": -3.4, "upper_mark_eV": -0.8}, "Si 3p": {"electrons_per_atom": 3.3, "centre_eV": -3.5, "lower_mark_eV": -5.3, "upper_mark_eV": -0.9}}, "states_at_the_fermi_level_per_eV_per_atom": 0.46, "mean_states_per_eV_per_atom_in_ranges_from_the_fermi_level": {"−1.5 to 0 eV": 1.07, "−0.3 to 0 eV": 0.6, "0 to 0.3 eV": 0.55, "0 to 1.5 eV": 0.83}, "shares_at_the_fermi_level_percent": {"Sc 3d": 42, "Co 3d": 31, "Si 3p": 9, "the rest": 18}, "states_at_the_fermi_level_per_eV_per_atom_of_its_element": {"Sc 3d": 0.48, "Co 3d": 0.35, "Si 3p": 0.2}}, "ground_state": {"method": "r²SCAN", "program": "our DFT code", "energy_above_hull_meV_per_atom": 80, "magnetic_order": "antiferromagnetic"}, "notes_on_the_results": {"notes": ["Within 1.5 eV of the Fermi level the density of states, per eV and atom and averaged over about 0.1 eV, is highest (1.69) at −1.40 eV. Within 1.5 eV of the Fermi level it is lowest (0.46) at the Fermi level."]}, "run_times": {"this_property": ["Our DFT code, r²SCAN single point with density of states (10 atoms, 320 k-points, 2,250-point k-mesh for the density of states, spin-polarised): 2.5 min on 16 vCPUs (AMD EPYC)."]}}